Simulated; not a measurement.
{"material": "amorphous Al₆₆Hf₃₄ oxide", "family": "amorphous high-κ oxides", "design": {"base": "Al", "second": "Hf", "second_percent": 34, "third": null, "third_percent": 0, "fourth": null, "fourth_percent": 0, "nitrogen": 0}, "nominal_atomic_percent": {"Al": 24.72, "Hf": 12.73, "O": 62.55}, "method": "One cell of this glass, which learned potentials quenched from the melt and DFT then relaxed. One cell's values scatter about the glass's. Springs kept the hot anions from pairing. So fast a quench leaves more disorder than a real glass has, and the composition may really crystallise or unmix. VASP then calculated the cells in r²SCAN+rVV10 at one k-point, without spin. A cell counts as relaxed if no force is over 0.15 eV/Å. A learned potential proposes how the ions follow a strain or a field, and directions in which it slides are pinned. That can leave one cell's modulus a fifth too high. The moduli are Voigt's averages, an upper bound. Neighbours are counted within 1.32 times the cation's usual distance to its three nearest anions, and their means are over the cations. The mean bond length averages each kind of bond's median. The formation energy is from the elements' crystals and molecules, whose runs had their own cutoff and k-meshes, with no correction. The electrons' responses are plain r²SCAN's. The spectrum is of independent electrons on a finer mesh, with the empty bands raised by HSE06's shift. Tauc's line is fitted where α is 30,000 to 200,000 per cm, and no gap is given where it ends well below the cells' lowest transitions. The index is at 633 nm, from ε∞ in a finite field, with that spectrum's dispersion.", "check_against_measurements": {"summary": "Against measurements on dense films and bulk glasses of oxides and oxynitrides, this method's mean error, and its root-mean-square error in a change, were: density 1% low and 5% (45 cases); Young's modulus 18% low and 21% (29 cases); index 1% high and 3% (34 cases); dielectric constant κ 3% low and 37% (76 cases); Tauc gap 13% low and 23% (31 cases, and 1 with no value). Over amorphous materials of all sorts, they were 1% high and 2% for 50 bond lengths, and 1% high and 13% for 53 coordination numbers. No formation energy or thermal conductivity was compared.", "properties": {"density": {"bar": "met", "least_change_taken_as_resolved": "12%"}, "Young's modulus": {"bar": "missed, with an error in a change of 21% (23% among films), against a bar of 11% and 64% for predicting no change", "least_change_taken_as_resolved": "26%"}, "refractive index": {"bar": "missed, with an error in a change of 4.1% among films, against a bar of 3.5% and 19% for predicting no change", "least_change_taken_as_resolved": "7%"}, "dielectric constant κ": {"bar": "missed, with an error in a change of 37% (45% among films), against a bar of 15% and 90% for predicting no change", "least_change_taken_as_resolved": "57%"}, "Tauc gap": {"bar": "missed, with an error in a change of 23%, against a bar of 9% and 39% for predicting no change", "least_change_taken_as_resolved": "26%"}, "mean bond length": {"bar": "missed, with an error in a change of 2.7% among films, against a bar of 2% and 22% for predicting no change", "least_change_taken_as_resolved": "4%"}, "mean coordination number": {"bar": "missed, with an error in a change of 13% (15% among films), against a bar of 10% and 69% for predicting no change", "least_change_taken_as_resolved": "17%"}}}, "atoms_in_the_cell": {"Al": 24, "Hf": 12, "O": 60}, "density_g_per_cm3": 5.534, "youngs_modulus_gpa": 158.162, "mean_coordination": 5.028, "mean_bond_length_angstrom": 1.922, "formation_energy_ev_per_atom": -3.402, "bulk_modulus_gpa": 125.785, "shear_modulus_gpa": 61.282, "failures": [], "structure_from_the_learned_potential": {"cubic_cell_side_angstrom": 10.415, "positions_angstrom": {"Al": [[5.603, 1.525, 9.971], [3.108, 2.178, 7.803], [1.626, 0.494, 5.477], [2.337, 0.883, 2.625], [5.261, 5.867, 2.596], [4.64, 6.197, 6.408], [2.953, 5.091, 8.837], [6.358, 8.524, 2.761], [9.916, 9.071, 6.378], [1.286, 4.199, 6.326], [2.281, 5.672, 4.334], [2.618, 0.763, 10.024], [8.877, 2.75, 5.579], [7.261, 7.897, 5.45], [1.263, 8.748, 3.605], [2.365, 8.163, 6.597], [0.352, 7.272, 8.861], [5.26, 1.159, 2.821], [9.329, 7.523, 1.539], [6.453, 3.662, 1.418], [10.074, 6.685, 4.522], [3.785, 8.8, 1.572], [9.036, 2.027, 0.387], [3.178, 7.989, 9.554]], "Hf": [[9.55, 0.534, 2.843], [6.172, 3.995, 7.768], [7.268, 5.044, 4.646], [5.606, 8.942, 8.113], [9.905, 4.247, 2.386], [4.239, 2.851, 5.109], [8.159, 9.557, 10.207], [6.487, 6.737, 10.369], [9.031, 4.923, 9.699], [7.134, 0.418, 5.664], [2.195, 5.588, 1.439], [10.15, 1.611, 7.98]], "O": [[6.336, 6.821, 3.807], [9.921, 8.146, 10.218], [8.878, 3.888, 4.14], [1.68, 1.219, 8.563], [7.665, 8.434, 1.485], [0.679, 8.237, 7.406], [2.016, 1.374, 1.052], [8.162, 9.116, 6.512], [8.318, 1.541, 6.911], [10.222, 8.44, 4.794], [7.625, 3.89, 6.331], [5.667, 5.157, 0.924], [0.03, 2.988, 6.39], [5.202, 9.888, 2.338], [5.674, 2.056, 1.317], [10.199, 9.05, 2.366], [8.336, 6.247, 0.64], [6.196, 4.257, 3.096], [1.012, 0.775, 3.823], [1.31, 4.479, 3.006], [6.531, 2.808, 9.285], [3.104, 6.735, 5.785], [2.742, 7.438, 0.869], [7.131, 5.372, 8.944], [2.188, 3.833, 7.84], [5.632, 10.404, 6.81], [3.667, 1.759, 3.379], [0.256, 5.193, 0.699], [3.059, 4.586, 0.057], [9.378, 6.282, 2.918], [0.206, 0.26, 6.478], [4.716, 2.728, 7.06], [2.597, 9.523, 2.662], [3.608, 5.574, 3.032], [9.967, 5.849, 8.331], [3.984, 1.651, 9.313], [2.711, 4.123, 5.217], [7.044, 9.239, 4.258], [10.093, 2.218, 1.873], [5.199, 7.536, 1.737], [2.796, 1.623, 6.081], [6.303, 10.356, 9.632], [1.433, 7.01, 3.458], [9.357, 0.581, 9.52], [5.937, 1.635, 4.423], [3.362, 9.605, 10.362], [9.659, 3.018, 9.397], [5.394, 4.802, 5.582], [3.475, 8.718, 7.842], [0.707, 5.615, 5.473], [2.193, 9.271, 5.245], [4.873, 7.535, 9.484], [8.421, 6.568, 5.379], [8.202, 0.657, 1.308], [4.498, 5.33, 7.964], [7.318, 8.154, 9.037], [2.084, 6.689, 8.903], [8.684, 1.277, 4.442], [8.171, 3.559, 1.011], [5.873, 7.491, 6.544]]}}, "structure_relaxed_by_dft": {"cubic_cell_side_angstrom": 10.401, "positions_angstrom": {"Al": [[5.599, 1.521, 9.963], [3.112, 2.173, 7.787], [1.624, 0.49, 5.472], [2.32, 0.891, 2.613], [5.259, 5.862, 2.586], [4.638, 6.19, 6.406], [2.956, 5.082, 8.836], [6.35, 8.513, 2.755], [9.893, 9.062, 6.358], [1.274, 4.215, 6.34], [2.275, 5.667, 4.337], [2.615, 0.761, 10.001], [8.864, 2.746, 5.578], [7.238, 7.887, 5.437], [1.258, 8.739, 3.587], [2.357, 8.153, 6.584], [0.351, 7.243, 8.829], [5.251, 1.163, 2.823], [9.322, 7.496, 1.531], [6.448, 3.657, 1.402], [10.056, 6.687, 4.517], [3.788, 8.796, 1.571], [9.039, 2.009, 0.395], [3.169, 7.984, 9.542]], "Hf": [[9.528, 0.514, 2.851], [6.168, 3.986, 7.761], [7.267, 5.042, 4.636], [5.59, 8.94, 8.109], [9.891, 4.23, 2.391], [4.23, 2.856, 5.1], [8.15, 9.538, 10.199], [6.478, 6.721, 10.337], [9.029, 4.909, 9.692], [7.115, 0.424, 5.669], [2.185, 5.591, 1.452], [10.143, 1.615, 7.977]], "O": [[6.338, 6.825, 3.797], [9.903, 8.108, 10.181], [8.878, 3.886, 4.144], [1.688, 1.202, 8.534], [7.656, 8.417, 1.482], [0.67, 8.214, 7.377], [1.985, 1.362, 1.036], [8.14, 9.11, 6.499], [8.306, 1.539, 6.916], [10.193, 8.447, 4.767], [7.603, 3.873, 6.311], [5.657, 5.146, 0.914], [0.028, 2.992, 6.391], [5.197, 9.88, 2.337], [5.665, 2.053, 1.318], [10.19, 9.024, 2.334], [8.315, 6.223, 0.649], [6.198, 4.257, 3.083], [1.0, 0.761, 3.817], [1.308, 4.463, 3.011], [6.532, 2.809, 9.287], [3.098, 6.724, 5.788], [2.743, 7.434, 0.867], [7.139, 5.364, 8.921], [2.191, 3.827, 7.839], [5.605, 0.004, 6.806], [3.652, 1.772, 3.358], [0.249, 5.21, 0.711], [3.056, 4.584, 0.072], [9.357, 6.264, 2.92], [0.201, 0.258, 6.471], [4.711, 2.728, 7.051], [2.59, 9.519, 2.65], [3.607, 5.572, 3.042], [9.99, 5.796, 8.302], [3.982, 1.658, 9.305], [2.696, 4.121, 5.222], [7.037, 9.24, 4.248], [10.076, 2.202, 1.894], [5.192, 7.527, 1.735], [2.797, 1.619, 6.065], [6.3, 10.343, 9.624], [1.43, 6.998, 3.446], [9.355, 0.574, 9.513], [5.925, 1.641, 4.418], [3.383, 9.602, 10.345], [9.676, 3.011, 9.408], [5.386, 4.804, 5.567], [3.459, 8.716, 7.832], [0.703, 5.622, 5.469], [2.18, 9.251, 5.228], [4.861, 7.522, 9.468], [8.412, 6.567, 5.378], [8.188, 0.649, 1.31], [4.501, 5.317, 7.961], [7.304, 8.143, 9.017], [2.087, 6.678, 8.886], [8.667, 1.28, 4.443], [8.171, 3.55, 1.009], [5.858, 7.491, 6.535]]}}, "run_times": ["melt and quench on the learned potential PET-MAD-S 1.6, 2 runs (99 atoms): 6,459 to 6,876 s each on 4 vCPUs (AMD EPYC).", "r²SCAN+rVV10 relaxation in VASP, 6 runs (96 to 104 atoms): 187 to 462 s each on 16 vCPUs (AMD EPYC, Intel Xeon).", "r²SCAN response to a field in VASP, 4 runs (96 to 104 atoms): 513 to 1,547 s each on 16 vCPUs (AMD EPYC, Intel Xeon).", "r²SCAN+rVV10 force constants in VASP, 4 runs (96 to 104 atoms): 486 to 797 s each on 16 vCPUs (AMD EPYC).", "r²SCAN+rVV10 elastic constants in VASP, 6 runs (96 to 104 atoms): 471 to 1,071 s each on 16 vCPUs (AMD EPYC, Intel Xeon).", "HSE06 levels in VASP, 4 runs (96 to 104 atoms): 98 to 213 s each on 16 vCPUs (AMD EPYC, Intel Xeon).", "r²SCAN optical spectrum in VASP, 4 runs (96 to 104 atoms): 380 to 978 s each on 16 vCPUs (AMD EPYC, Intel Xeon).", "melt and quench on the learned potential PET-MAD-S 1.6 (with VASP's single points, to correct its pressure), 4 runs (96 to 104 atoms): 5,615 to 7,244 s each on 4 vCPUs (AMD EPYC)."]}